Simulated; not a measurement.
{"formula": "RbCd(CO3)F", "space_group": "P-6m2", "property": "lattice thermal conductivity", "of": {"temperature_K": 300}, "method": {"name": "harmonic phonons by finite displacements in r²SCAN", "program": "Our DFT code for the forces and phonopy 4.13 for the interpolation, with our own scripts for the force constants and sums", "known_error": "In our tests of r²SCAN, 11 of 136 crystals with a measured structure had an imaginary mode, and in 7 crystals whose lowest mode was at 20i to 73i cm⁻¹, VASP's lay within 9 cm⁻¹ of it."}, "notes": ["The remaining notes are on the crystal's structure and ground state.", "The gap of an oxide of Zn, Cd, In or tetravalent Sn in r²SCAN is often half the real one."], "caution": "Some of these results are doubtful; see the notes after them.", "structure": {"cell": {"a": 5.086, "c": 4.561}, "sites": [["Rb", "1a", 0, 0, 0], ["Cd", "1d", "1/3", "2/3", 0.5], ["C", "1f", "2/3", "1/3", 0.5], ["O", "3k", 0.8122, 0.1878, 0.5], ["F", "1c", "1/3", "2/3", 0]], "relaxed_in": "r²SCAN", "starting_structure": "a calculated one from the Materials Cloud three-dimensional crystals database, as copied in the data set Massive Atomic Diversity"}, "values": {"conductivity_W_per_m_K": null}, "ground_state": {"method": "r²SCAN", "program": "our DFT code", "energy_above_hull_meV_per_atom": 43, "magnetic_order": "none"}, "notes_on_the_results": {"notes": ["No conductivity was calculated, since the Boltzmann equation needs every phonon to be real.", "There are imaginary modes at 4 of the 4 wavevectors that were calculated. The lowest calculated mode is 246i cm⁻¹ at A. It has 100% of its kinetic energy on O, and moves the atoms mostly perpendicular to c. O moves furthest. So the crystal would distort at 0 K, unless zero-point motion prevents it. Heat can make such a structure stable, which harmonic phonons can't show.", "The remaining notes are on the crystal's structure and ground state.", "The crystal lies 43 meV per atom above another structure of this formula, a measured one (COD 4003214) in space group P-6c2."]}, "run_times": {"this_property": ["Our DFT code, r²SCAN single point, 11 runs (7 atoms, 288 k-points): 9 to 17 s each on 4 vCPUs (AMD EPYC), summing to 2.7 min.", "Our DFT code, r²SCAN single point, 17 runs (14 atoms, 144 k-points): 6 to 13 s each on 16 vCPUs (AMD EPYC), summing to 2.9 min.", "Our DFT code, r²SCAN DFPT permittivity and Born charges with their ground state (7 atoms, 162 k-points, further k-points of its own for the field's response): 21 s on 4 vCPUs (AMD EPYC).", "phonopy, phonon spectrum and thermal properties from given force constants (7 atoms): 2 s on 4 vCPUs (AMD EPYC).", "phonopy, phonon density of states from given force constants (7 atoms): 2 s on 4 vCPUs (AMD EPYC).", "Together these used 59 vCPU-minutes."]}}